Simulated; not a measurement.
{"formula": "NaMg2TcN4", "space_group": "Pmn2_1", "property": "relaxed structure and formation energy", "method": {"name": "r²SCAN", "program": "dft", "known_error": "On compounds other than oxides and halides in our tests, it missed measured formation enthalpies by 0.06 eV per atom and volumes by 1.6% on average. Its competing phases and elements may have used any of our builds. Put on one zero, their energies agreed within 0.13 meV per atom in nine of ten, but about one magnetic run in fifty ended in another state."}, "notes": ["A learned potential took the relaxation's first steps, and DFT finished it. No distortion of lower symmetry was looked for, except any that an order of spins or orbitals brings, so the crystal may be unstable against one.", "The hull is built from a list of measured and predicted phases of these elements, in the same method. Most of those were relaxed by a learned potential and then loosely by DFT, which in a few left the potential's cell as it was.", "In our tests the cohesive energies of 22 transition metals missed by 0.4 eV per atom on average, and a compound carries its elements' errors in proportion.", "The density takes Tc's mass number as 98.", "A label such as N1 counts that element's sites, in the structure's order.", "The formation energy is relative to bcc Na, hcp Mg, hcp Tc and N₂ molecules.", "Our list of phases has no other structure of this formula, so none was compared.", "Technetium has no stable isotope, so this crystal is radioactive.", "The gap in r²SCAN is typically 20 to 30% too narrow, by our tests."], "structure": {"cell": {"a": 7.127, "b": 5.668, "c": 5.356}, "sites": [["Na", "2a", 0, 0.1695, 0], ["Mg", "4b", 0.2454, 0.3241, 0.4852], ["Tc", "2a", 0, 0.8123, 0.4762], ["N", "2a", 0, 0.1275, 0.5431], ["N", "2a", 0, 0.771, 0.1436], ["N", "4b", 0.2049, 0.6717, 0.6011]], "relaxed_in": "r²SCAN", "before_relaxation": {"source": "a calculated one from the Alexandria database", "space_group": "Pmn2_1", "cell": {"a": 7.17, "b": 5.733, "c": 5.433}, "sites": [["Na", "2a", 0, 0.1661, 0], ["Mg", "4b", 0.2454, 0.3255, 0.4863], ["Tc", "2a", 0, 0.812, 0.4786], ["N", "2a", 0, 0.1278, 0.5447], ["N", "2a", 0, 0.7689, 0.1464], ["N", "4b", 0.206, 0.6714, 0.6046]]}}, "values": {"formation_energy_eV_per_atom": -0.636, "energy_above_hull_meV_per_atom": 0, "cohesive_energy_eV_per_atom": 4.38, "band_gap_eV": 2.35, "gap_is_direct": true, "least_direct_gap_eV": 2.35, "density_g_per_cm3": 3.46, "volume_Å3_per_atom": 13.52, "magnetic_order": "none", "dimensions_of_bonding": 3, "is_polar": true, "nearest_neighbours_Å": {"Tc–N": 1.79, "Mg–N": 2.07, "Na–N": 2.35}, "neighbours": {"Na": "5 N (4 at 2.35 to 2.46 and 1 at 2.92 Å) [distorted NaN₅ trigonal bipyramid; 1 more N at 3.49 Å]", "Mg": "4 N (1 at 2.07, 2 at 2.09 and 1 at 2.10 Å) [MgN₄ tetrahedron, angles 104 to 122°]", "Tc": "4 N (2 at 1.79, 1 at 1.80 and 1 at 1.82 Å) [TcN₄ tetrahedron]", "N1": "1 Tc at 1.82 Å, 2 Mg at 2.10 Å and 2 Na at 2.46 and 2.92 Å", "N2": "1 Tc at 1.80 Å, 2 Mg at 2.07 Å and 1 Na at 2.39 Å", "N3": "1 Tc at 1.79 Å, 2 Mg at 2.09 Å and 1 Na at 2.35 Å"}, "shortest_distances_of_other_pairs_Å": {"Na–Mg": 3.25, "Na–Tc": 3.26, "Mg–Tc": 3.27, "Mg–Mg": 3.34}, "lowest_mixture_of_other_formulas": [{"formula": "Mg2TcN3", "space_group": "P-1", "share_of_atoms": 0.5, "formation_energy_eV_per_atom": -0.711, "structure_is_by_analogy": true}, {"formula": "Na3TcN3", "space_group": "P2_1/c", "share_of_atoms": 0.292, "formation_energy_eV_per_atom": -0.39, "structure_is_by_analogy": true}, {"formula": "Mg3N2", "space_group": "Ia-3", "share_of_atoms": 0.139, "formation_energy_eV_per_atom": -0.922, "structure_is_from": "the Materials Project"}, {"formula": "N2", "space_group": "Pa-3", "share_of_atoms": 0.069, "formation_energy_eV_per_atom": -0.016, "structure_is_from": "the Materials Project"}], "energy_above_that_mixture_meV_per_atom": -38}, "notes_on_the_results": {"notes": ["Through its 5 N, Na shares edges with 2 Mg and 1 Tc, and corners with 2 Na (Na–N–Na 170°), 6 Mg and 3 Tc. Through its 4 N, Mg shares an edge with 1 Na, and corners with 3 Na, 4 Mg (Mg–N–Mg 106 to 122°) and 4 Tc. Through its 4 N, Tc shares an edge with 1 Na, and corners with 3 Na and 8 Mg.", "The relaxed crystal is itself among the listed phases, one from Alexandria.", "No moments survive from a start with parallel spins.", "The band gap is direct, at the zone-boundary point k = (0.5, 0.5, 0.5). The valence bands are as high at a point near k = (0.33, 0.5, 0.36), to within 0.01 eV. Here k is in the reciprocal axes of the conventional cell."]}, "run_times": {"relaxation_and_ground_state": ["The learned potential PET-MAD, first guess at the structure, which DFT may not use (16 atoms): 22 s on 4 vCPUs (AMD EPYC).", "r²SCAN single point, 2 runs (16 atoms): 26 s (48 k-points, spin-polarised) and 30 s (200 k-points) on 4 vCPUs (Intel Xeon).", "r²SCAN relaxation (16 atoms, 48 k-points, 5 steps): 18 s on 4 vCPUs (Intel Xeon).", "r²SCAN single point with band energies (16 atoms, 48 k-points, bands at 74 k-points): 9 s on 16 vCPUs (AMD EPYC).", "r²SCAN single point with band energies, 2 runs (16 atoms, 48 k-points): 15 s (bands at 17 k-points) and 21 s (bands at 22 k-points) on 4 vCPUs (Intel Xeon).", "Together these used 11 vCPU-minutes."]}}